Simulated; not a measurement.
{"title": "Mo dissolved in NiAl", "series": ["Guests in NiAl, on the Al site", "Guests in NiAl, on the Ni site", "Mo in intermetallic compounds, on a host atom's site"], "method": "Plane-wave PAW DFT in our DFT code, in a neutral periodic cell of the ideal crystal, of fixed size, at 0 K, with no zero-point energy or spin–orbit coupling. The learned potential PET-OMat-S 1.0 proposed starting structures, and gives none of the values. r²SCAN relaxed them with quicker settings: a 2×2×2 k-mesh, a smearing of 0.2 eV, coarser grids, larger cores for a host's late metals, and plane waves that fade out around 390 eV. r²SCAN's energies are single points at those structures, on a 6×6×6 mesh (interpolated from a coarser one) with that cutoff at 510 eV and a search for lower electronic and magnetic states, and are extrapolated from a smearing of 0.1 eV to none. PBEsol, RPBE and optB86b-vdW gave single points on the coarse mesh, with spin only where r²SCAN has moments and with those structures stretched to each one's own lattice, and take r²SCAN's correction for the mesh.", "definitions": "A solution energy is that of putting one guest atom in the crystal, and is positive where that costs energy. The guest comes from body-centred cubic Mo. A removed host atom goes to a reservoir at either of two limits. Each is where the host meets that pure element (face-centred cubic Ni; face-centred cubic Al) or, if that comes first, where the other element's vacancies cost nothing. Each method has its own limits, which are named as in r²SCAN. These are outer bounds, which ignore antisites, the host's other compounds and any that the guest would form. A relaxation volume is by how much the defect would swell a free crystal, from the cell's pressure. The strain energy is roughly what that swelling would take off the solution energy, and hasn't been taken off. A route's highest saddle includes the making of any vacancy, and so is its activation energy in equilibrium, along its easiest direction. Routes and sites that aren't listed aren't compared, and may be lower.", "known_errors": "These solution energies haven't been checked against measurements. In compounds, activation energies were on average 51% off the measured ones, and 9 of 10 were too high. That misses our mark for the values. In tests, a final mesh 1.6 times as dense moved 9 solution energies by 0.03 eV on average (0.9% of their size, and 0.06 eV at most). Cells of twice the size moved 15 solution energies by 0.05 eV on average (1.4% of their size, and 0.19 eV at most). VASP in our DFT code's place moved 9 solution energies by 0.01 eV on average (0.3% of their size, and 0.03 eV at most).", "doubts": ["Some of these results are doubtful; see the notes after them."], "host": {"name": "NiAl", "structure": "CsCl type", "space_group": "Pm-3m (221)", "r²SCAN lattice constants, Å": [2.864, 2.864, 2.864], "r²SCAN bulk modulus, GPa": 176, "supercell": "108 sites, at least 12.15 Å from their images", "formation energy, eV per atom": {"r²SCAN": -0.67, "PBEsol": -0.67, "RPBE": -0.64, "optB86b-vdW": -0.66}, "r²SCAN mean Bader charges, e": {"Ni": -1.94, "Al": 1.94}, "r²SCAN chemical potentials, in eV from the pure elements'": {"Ni-rich": {"Ni": 0.0, "Al": -1.34}, "Al-rich (where Ni vacancies cost nothing)": {"Ni": -1.06, "Al": -0.29}}}, "sites": {"on the Ni site": {"solution energy, eV": {"against pure Ni": {"r²SCAN": 1.94, "PBEsol": 1.99, "RPBE": 1.78, "optB86b-vdW": 1.9}, "Ni-rich": {"r²SCAN": 1.94, "PBEsol": 1.99, "RPBE": 1.78, "optB86b-vdW": 1.9}, "Al-rich (where Ni vacancies cost nothing)": {"r²SCAN": 0.88, "PBEsol": 0.87, "RPBE": 0.74, "optB86b-vdW": 0.84}}, "agreement": "r²SCAN, PBEsol, RPBE and optB86b-vdW put its value against pure Ni from 1.78 to 1.99 eV, a spread of 11% of r²SCAN's value.", "in r²SCAN": {"guest's nearest atoms' distances, Å": {"Al": [2.54, 2.54, 2.54, 2.54, 2.54, 2.54, 2.54, 2.54], "Ni": [2.9, 2.9, 2.9, 2.9, 2.9, 2.91]}, "guest's Bader charge, e": -2.84, "guest's Bader volume, Å³": 25.1, "guest's moment, μB": 0.0, "relaxation volume, Å³": 8.1, "those distances in the perfect crystal, Å": {"Al": [2.48, 2.48, 2.48, 2.48, 2.48, 2.48, 2.48, 2.48], "Ni": [2.86, 2.86, 2.86, 2.86, 2.86, 2.86]}, "guest's distance from the site, Å": 0.0, "largest move of a host atom, Å": 0.06, "strain energy of the fixed cell, eV": 0.03, "atoms around the guest (x y z from it, Å)": "Al -1.47 1.47 -1.46; Al 1.47 1.47 -1.46; Al -1.47 -1.47 -1.46; Al 1.47 -1.47 -1.46; Al 1.47 1.47 1.46; Al -1.47 1.47 1.46; Al -1.47 -1.47 1.46; Al 1.47 -1.47 1.47; Ni 0.00 0.00 -2.90; Ni 0.00 0.00 2.90; Ni 2.90 0.00 0.00; Ni 0.00 2.90 0.00; Ni -2.90 0.00 0.00; Ni 0.00 -2.91 0.00"}}, "on the Al site": {"solution energy, eV": {"against pure Al": {"r²SCAN": 2.45, "PBEsol": 2.31, "RPBE": 2.19, "optB86b-vdW": 2.29}, "Ni-rich": {"r²SCAN": 1.11, "PBEsol": 0.96, "RPBE": 0.92, "optB86b-vdW": 0.97}, "Al-rich (where Ni vacancies cost nothing)": {"r²SCAN": 2.16, "PBEsol": 2.08, "RPBE": 1.96, "optB86b-vdW": 2.04}}, "agreement": "r²SCAN, PBEsol, RPBE and optB86b-vdW put its value against pure Al from 2.19 to 2.45 eV, a spread of 11% of r²SCAN's value.", "in r²SCAN": {"guest's nearest atoms' distances, Å": {"Ni": [2.49, 2.49, 2.49, 2.49, 2.49, 2.49, 2.49, 2.49], "Al": [2.88, 2.88, 2.88, 2.88, 2.88, 2.88]}, "guest's Bader charge, e": 0.45, "guest's Bader volume, Å³": 14.0, "guest's moment, μB": 0.0, "relaxation volume, Å³": 4.8, "those distances in the perfect crystal, Å": {"Ni": [2.48, 2.48, 2.48, 2.48, 2.48, 2.48, 2.48, 2.48], "Al": [2.86, 2.86, 2.86, 2.86, 2.86, 2.86]}, "guest's distance from the site, Å": 0.0, "largest move of a host atom, Å": 0.02, "strain energy of the fixed cell, eV": 0.01, "atoms around the guest (x y z from it, Å)": "Ni 1.44 1.44 1.44; Ni 1.44 -1.44 -1.44; Ni 1.44 -1.44 1.44; Ni -1.44 -1.44 -1.44; Ni -1.44 -1.44 1.44; Ni 1.44 1.44 -1.44; Ni -1.44 1.44 1.44; Ni -1.44 1.44 -1.44; Al 0.00 0.00 2.88; Al 0.00 0.00 -2.88; Al 0.00 -2.88 0.00; Al -2.88 0.00 0.00; Al 2.88 0.00 0.00; Al 0.00 2.88 0.00"}}}, "compared": {"Ni-rich": {"lowest of these sites": {"r²SCAN": "Al site", "PBEsol": "Al site", "RPBE": "Al site", "optB86b-vdW": "Al site"}, "each route's highest saddle over the guest on its lowest site, eV": {"by Ni vacancies": {"r²SCAN": 4.6, "PBEsol": 4.7, "RPBE": 4.22, "optB86b-vdW": 4.39}, "by Al vacancies": {"r²SCAN": 2.87, "PBEsol": 2.87, "RPBE": 2.59, "optB86b-vdW": 2.65}}, "lowest of these routes": {"r²SCAN": "by Al vacancies", "PBEsol": "by Al vacancies", "RPBE": "by Al vacancies", "optB86b-vdW": "by Al vacancies"}}, "Al-rich (where Ni vacancies cost nothing)": {"lowest of these sites": {"r²SCAN": "Ni site", "PBEsol": "Ni site", "RPBE": "Ni site", "optB86b-vdW": "Ni site"}, "each route's highest saddle over the guest on its lowest site, or in a pair with a vacancy where that lies lower, eV": {"by Ni vacancies": {"r²SCAN": 2.82, "PBEsol": 2.67, "RPBE": 2.42, "optB86b-vdW": 2.5}, "by Al vacancies": {"r²SCAN": 5.32, "PBEsol": 5.31, "RPBE": 4.95, "optB86b-vdW": 5.02}}, "such a pair's depth under the lowest site, with its vacancy paid for and with no clusters, eV": {"on Ni sites": {"r²SCAN": 0.11, "PBEsol": 0.11, "RPBE": 0.1, "optB86b-vdW": 0.1}}, "lowest of these routes": {"r²SCAN": "by Ni vacancies", "PBEsol": "by Ni vacancies", "RPBE": "by Ni vacancies", "optB86b-vdW": "by Ni vacancies"}}}, "notes_on_the_results": {"doubts": ["The route by Ni vacancies has doubts, which its own record lists."]}, "run_times": ["r²SCAN relaxation of the perfect supercell, in our DFT code (108 atoms): 32 s on 16 vCPUs (AMD EPYC).", "r²SCAN single points at the full cutoff, on the fine mesh with a search for lower electronic states, and on the coarse mesh, in our DFT code, 2 runs (108 atoms): 1,017 to 2,418 s each on 16 vCPUs (AMD EPYC, Intel Xeon).", "single points in PBEsol, RPBE, optB86b-vdW, in our DFT code, 3 runs (108 atoms): 93 to 185 s each on 8 vCPUs (AMD EPYC).", "relaxations of a reference crystal or molecule in each functional, in our DFT code, 8 runs (1 to 4 atoms): 4 to 18 s each on 8 vCPUs (AMD EPYC).", "a search for single sites' forms with the learned potential PET-OMat-S 1.0, which only proposes structures, 2 runs (108 atoms): 33 to 34 s each on 4 vCPUs (Intel Xeon).", "r²SCAN relaxations of one site, in our DFT code, 2 runs (108 atoms): 92 to 194 s each on 8 vCPUs (AMD EPYC).", "r²SCAN single points at the full cutoff, on the fine mesh with a search for lower electronic states, and on the coarse mesh, in our DFT code (108 atoms): 806 s on 32 vCPUs (AMD EPYC)."]}